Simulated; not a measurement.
{"formula": "YSe3O9", "space_group": "Cc", "property": "refractive index and optical absorption", "method": {"name": "r²SCAN by independent particles, moved to HSE06's gap, without excitons, local fields, phonons or spin–orbit coupling", "program": "dft", "known_error": "We have no test on magnets, and in our tests on 54 other crystals with direct gaps over 1.2 eV, it missed the refractive index measured below the gap by 3% on average."}, "notes": ["In a magnet one shift for all transitions is crude, and those within an ion's own shell, which colour many such crystals, are missing. Local fields, which are strong in a molecule or a molecular ion, would lower the index most along its bonds, and can halve the birefringence.", "The onsets share the error of HSE06's gap. We have no test on such magnets, and in our tests on 44 magnetic insulators of 3d metals HSE06 missed the measured gap by 0.7 eV on average.", "Coordinates of k are in the reciprocal axes of the conventional cell.", "The remaining notes are on the crystal's structure and ground state.", "r²SCAN can choose the wrong magnetic order, or give one to a crystal that really has none."], "caution": "The crystal's structure or ground state is in some doubt; see the notes after the results.", "structure": {"cell": {"a": 13.931, "b": 8.321, "c": 10.013, "beta": 126.84}, "sites": [["Y", "4a", 0, 0.236, 0], ["Se", "4a", 0.1406, 0.1256, 0.7893], ["Se", "4a", 0.2426, 0.4697, 0.7497], ["Se", "4a", 0.335, 0.0338, 0.6306], ["O", "4a", 0.0634, 0.1111, 0.8642], ["O", "4a", 0.131, 0.0564, 0.21], ["O", "4a", 0.1558, 0.3962, 0.8021], ["O", "4a", 0.1734, 0.3682, 0.1382], ["O", "4a", 0.2599, 0.3333, 0.652], ["O", "4a", 0.2908, 0.1248, 0.9645], ["O", "4a", 0.3706, 0.4691, 0.421], ["O", "4a", 0.4139, 0.0881, 0.292], ["O", "4a", 0.4351, 0.1292, 0.6224]], "relaxed_in": "r²SCAN", "starting_structure": "a calculated one from the Alexandria database"}, "values": {"refractive_index_at_long_wavelengths": 1.83, "electronic_permittivity": 3.34, "refractive_index_at_589_nm": 2.27, "refractive_index_at_589_nm_by_polarisation": {"at 6° from a": 1.82, "nearly perpendicular to the ab plane": 2.13, "along b": 2.76}, "birefringence_at_long_wavelengths": 0.283, "birefringence_at_589_nm": 0.937, "abbe_number": null, "onset_of_direct_absorption_at_1_per_μm_eV": 2.11, "onset_above_band_gap_eV": 0.2, "onset_of_direct_absorption_at_10_per_μm_eV": 2.2, "direct_absorption_at_589_nm_per_μm": 0, "efficiency_of_an_ideal_solar_cell_0.5_μm_thick_by_direct_absorption_percent": 18.0}, "ground_state": {"method": "r²SCAN", "program": "dft", "energy_above_hull_meV_per_atom": 127, "magnetic_order": "ferromagnetic", "kind_of_order_is_decided_in_this_method": false}, "notes_on_the_results": {"notes": ["Every transition is moved up by 0.91 eV, which makes the least direct gap 2.11 eV, as in HSE06. The band gap in HSE06 is 1.91 eV, and without a phonon or the flip of a spin nothing is absorbed between the two.", "The transition across r²SCAN's least direct gap, at a point near k = (0.02, 0.4, −0.02), is forbidden or nearly so: its Kane energy 2|p|²/m is under 0.01 eV. No transition at that point up to 3.0 eV higher has a mean Kane energy of 1 eV. But absorption is strong just above that gap, so the transition across the least direct gap doesn't describe the edge.", "Some polarisation reaches 1 per μm at 2.11 eV, and at 2.21 eV all of them do, a spread of 0.11 eV. The first polarisation lies nearly perpendicular to the ab plane and the last at 7° from a, 80° apart.", "Up to 9 eV, the mean ε₂, smoothed by 0.1 eV, has 5 peaks, of which the lowest in energy and the most prominent are 1.8 at 2.3 eV, 1.6 at 3.5 eV, 1.4 at 6.1 eV and 3.1 at 7.9 eV.", "The mean index doesn't rise from 656 nm to 486, where it is 2.00 and 1.73, so it has no Abbe number.", "Sunlight (AM1.5G) offers 16.7 mA/cm² above the band gap of 1.91 eV, of which a film 500 nm thick on a mirror, with no reflection at its front, absorbs 12.2 by direct transitions. With only the radiative loss of a perfect absorber with that gap, a film's efficiency would be 18.0%.", "The remaining notes are on the crystal's structure and ground state.", "The magnetic order is undecided, since the lowest states are too close to rank with confidence.", "The gap depends on the order: in r²SCAN and on the same k-points, another state, with opposed spins and no net moment, has a gap that is 0.07 eV wider.", "Where a spin is spread over several atoms, as here, the gap in r²SCAN was typically about half of HSE06's in our tests."]}, "run_times": {"this_property": ["HSE06 single point with band energies (26 atoms, 16 k-points, bands at 5 k-points, spin-polarised): 1.8 min on 16 vCPUs (AMD EPYC).", "r²SCAN single point with independent-particle optics (26 atoms, 96 k-points, 48-point k-mesh for the optics, 216 bands, k·p interpolation between the k-points, spin-polarised): 2.2 min on 16 vCPUs (AMD EPYC).", "r²SCAN single point with independent-particle optics (26 atoms, 96 k-points, 1 k-point for the optics, 46 empty bands, spin-polarised): 78 s on 16 vCPUs (AMD EPYC).", "Together these used 84 vCPU-minutes."]}}